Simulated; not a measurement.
{"formula": "LaNi5P2", "space_group": "Immm", "property": "optical response and colour of a metal", "method": {"name": "r²SCAN", "program": "dft", "known_error": "In our tests on 21 metals, its reflectance near 633 nm missed the measured one by 4 percentage points in the median, but by 19 to 28 in copper, TiN and AuAl₂, and in an earlier test by 38 in VN."}, "notes": ["The spectrum is that of independent particles, without local fields or spin–orbit coupling. The free electrons' damping isn't calculated, but taken as 0.1 eV. The transitions between bands are smeared by 0.1 eV, and their lifetimes, which would smooth peaks and dips, are left out.", "A reflectance is a flat surface's at normal incidence, and the colour is that of its mirror reflection in daylight. They and ε are means over polarisations. The film is free-standing and has that mean ε, and the sunlight is AM1.5G. The sphere is far smaller than the wavelength, and a value for a range is a mean over photon energy. The dip is the lowest clear local minimum from 390 to 750 nm, and its place is only rough.", "r²SCAN misplaces the f levels of La, so the transitions from or to them are unreliable.", "The lowest plasmon is taken as the first energy at which ε₁ rises through zero with an ε₂ under 2, or under 5 if that zero is sharp. The strongest peak of energy loss can lie far higher. Over 8 eV ε₁ often grazes zero, so the plasmon can be many eV wide, and another zero could have counted. Its energy hasn't been tested against measurement."], "values": {"unscreened_plasma_energy_of_free_electrons_eV": 2.99, "least_unscreened_plasma_energy_over_polarisations_eV": 2.71, "polarisation_of_plasmon_and_onset": "along a", "lowest_plasmon_eV": 16.12, "interband_onset_eV": null, "reflectance_percent": {"450 nm": 41, "550 nm": 47, "633 nm": 51, "650 nm": 52}, "permittivity_at_633_nm": {"ε1": -1.5, "ε2": 15}, "dip_in_reflectance": {"wavelength_nm": 420, "reflectance_percent": 39}, "interband_ε2": {"0.5 eV": 72, "0.75 eV": 41, "1 eV": 31, "1.25 eV": 25, "1.5 eV": 20, "2 eV": 14, "3 eV": 11, "5 eV": 7.3}, "plasmonic_quality_−ε1/ε2_at_633_nm": 0.1, "colour_CIELAB": {"L*": 74, "a*": 1, "b*": 8, "C*": 8}, "sunlight_absorbed_by_an_opaque_piece_percent": 45, "daylight_through_a_10_nm_film_percent": 34, "width_of_hyperbolic_range_eV": 0.0, "absorption_of_a_small_sphere_in_water_um2_per_um3": {"400 to 700 nm": 19, "700 to 1350 nm": 6.3}, "mean_interband_ε2_from_800_to_2500_nm": 34}, "structure": {"cell": {"a": 3.746, "b": 6.393, "c": 9.032}, "sites": [["La", "2a", 0, 0, 0], ["Ni", "2d", 0.5, 0, 0.5], ["Ni", "8l", 0, 0.1874, 0.3415], ["P", "4j", 0.5, 0, 0.262]], "relaxed_in": "r²SCAN", "starting_structure": "a calculated one from the Alexandria database"}, "ground_state": {"method": "r²SCAN", "program": "dft", "energy_above_hull_meV_per_atom": 23, "magnetic_order": "none"}, "notes_on_the_results": {"notes": ["The free electrons' plasma energy is 2.99 eV (3.3 along a, 3.0 along b and 2.7 along c). The plasmon is given for light polarised along a, where the crystal conducts best. That polarisation's ε₁ first rises through zero at 1.41 eV, but with an ε₂ of 16 that is too damped to count as a plasmon. The lowest zero that is sharp, or has little loss, is the plasmon at 16.12 eV.", "For light polarised along a, the ε₂ of the transitions between bands is already over 1 at 0.3 eV, the lowest energy that is looked at, so no onset is given. A clear window, in which it stays under 1 just above the plasmon, is looked for only where the plasmon lies under 5 eV.", "At 633 nm, by axis, ε is 2.4 + 16i along a, −3.7 + 16i along b and −3.2 + 12i along c. Depending on the polarisation, it reflects 47% along a, 55% along b and 52% along c, a contrast of 8 points.", "The absorption of a small sphere of it in water has no strong, clear peak between 0.5 and 5 eV, but rises to 48 μm² per μm³ by 5 eV. The sphere's plasmon needs ε₁ near −3.5 and a small ε₂.", "From 6.44 eV to 8 eV, the highest that is looked at, ε₁ is negative for one polarisation and positive for another, and that is the widest of several such stretches. But to count as hyperbolic it has to be larger in size than ε₂ in both, and no such range is 0.05 eV wide. Within that stretch it comes nearest at 6.92 eV, where ε is 0.02 + 5.6i along a, −1.2 + 6.3i along b and 1.3 + 6.5i along c."]}, "run_times": {"this_property": ["r²SCAN single point with independent-particle optics (8 atoms, 576 k-points, 288-point k-mesh for the optics, 129 bands, k·p interpolation between the k-points): 1.8 min on 4 vCPUs (AMD EPYC)."]}}